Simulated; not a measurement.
{"property": "adsorption energy", "adsorbate": "MoO2Cl2", "adsorbate_name": "dichlorodioxomolybdenum", "adsorbate_formula": "Cl2MoO2", "surface": "bare tetragonal SrTiO₃(001), TiO₂-ended", "series": ["Adsorption of MoO2Cl2 on bare TiO₂ and SrTiO₃, changing the form and face"], "definition": "The energy of the slab with one adsorbate, less those of the relaxed clean slab and the free adsorbate, so that a negative one means binding. It has no zero-point, thermal or spin–orbit term.", "method": "Plane-wave PAW DFT, with a dipole correction and Gaussian smearing of 0.01 eV, extrapolated to none. r²SCAN+rVV10 relaxed the slabs at a cutoff of 570 eV with a shifted 2×2 mesh. rev-vdW-DF2, RPBE-D3, HSE06-D3 and ωB97M-V are self-consistent single points on those structures, at 510 eV (570 for ωB97M-V). D3 is the dftd3 library's, with zero damping for RPBE and Becke–Johnson damping for HSE06. The free adsorbate is in a box, at Γ. The DFT code's cutoffs are the middle of a smooth edge, and its single points have its search for lower electronic states. The slab's runs have no spin, and that with the adsorbate was tested for a magnetic state.", "slab": "The slab was cut from the bulk crystal, with 5 planes, of which the lowest 2 are held. Its back is bare and relaxed. Its cell has 24 Ti, 64 O and 16 Sr, and one adsorbate on one side, which is 0.83 per nm².", "search": "The learned potential PET-MAD with D3 and another learned potential proposed poses from 208 starts and 48 further moves. DFT took a few steps in 10 trials, and went on to relax 6. The search was for the whole molecule, and didn't look for its reactions, whose products may lie much lower. Starts were put in contact, so a barrier may lie between the gas and a structure here.", "known_errors": "Against 25 measured energies of small molecules on bare MgO, TiO₂ and ZnO, r²SCAN+rVV10 passed our check. It missed them by 0.12 eV on average (20% of their mean), always binding too strongly, and changes between like cases by 0.08 eV (23%). The other methods' errors in the energies were 9% in rev-vdW-DF2, 17% in RPBE-D3, 24% in HSE06-D3 and 19% in ωB97M-V. None of those adsorbates had Cl or Mo, so this case counts as unchecked. In 76 adsorptions of molecules on silicon and, less often, its oxide and nitride, mostly weak ones, the mean differences from our values corrected to CCSD(T) were 8% (0.05 eV) for r²SCAN+rVV10, 10% for rev-vdW-DF2, 12% for ωB97M-V, 15% for RPBE-D3 and 17% for HSE06-D3. In 70 random cases, two searches that were at least as thorough as this one differed by over 0.05 eV in five (by up to 1.2 eV, or about 50%), and in a sixth only one of them found a minimum with the molecule whole. So a lower structure is missed in a few per cent or more. In 25 cases, 1.3 to 2 times the area moved the energy by 0.02 eV on average (1%), and 0.19 at most. In 27 cases on nine crystalline faces, a slab half as thick again moved it by 0.01 eV on average (1%) and 0.08 at most, but on rutile TiO₂(110) the thickness moved it by up to 0.3 eV (12%).", "notes": ["This slab is the plain cut of the crystal's low-temperature form, and leaves out any reconstruction of the real face."], "adsorption_energy_eV": {"r²SCAN+rVV10": -2.71, "rev-vdW-DF2": -2.29, "RPBE-D3": -2.35, "HSE06-D3": -3.09, "ωB97M-V": -2.77}, "agreement": "The 5 functionals agree on the sign. They span 0.80 eV, or 30% of r²SCAN+rVV10's value.", "lower_product_from_another_start": {"about": "So in r²SCAN+rVV10 the whole adsorbate is at best metastable. The barrier to this wasn't calculated and may be high, and other products may lie lower.", "binding": "It is split into MoO2 (bonded to the surface's O and Ti) and 2 × Cl (bonded to the surface's Ti). Within the adsorbate 2 Mo–Cl bonds opened. Within the slab 3 Sr–O and 3 Ti–O bonds opened.", "energy_from_the_same_zero_eV": {"r²SCAN+rVV10": -3.36, "rev-vdW-DF2": -2.93, "RPBE-D3": -3.17, "HSE06-D3": -3.73, "ωB97M-V": -3.44}}, "log10_of_the_desorption_rate_per_s": {"about": "Only an estimate, which takes the binding energy for the barrier. Its prefactor of 1e16 per second is assumed, and could be off by two or three powers of ten. Each 0.1 eV of error in the energy is about another, and r²SCAN+rVV10 mostly binds too strongly, so the true rate is probably higher, and may lie outside the range. A reaction may come first.", "150 °C": {"r²SCAN+rVV10": -16, "range_over_the_functionals": [-21, -11]}, "300 °C": {"r²SCAN+rVV10": -8, "range_over_the_functionals": [-11, -4]}}, "in_r²SCAN+rVV10": {"geometry": {"about": "A bond here is a distance within 0.4 Å of the sum of two covalent radii, or 0.3 Å with H.", "binding": "Its Mo is bonded to 1 O of the surface; 1 of its O is bonded to 1 Ti of the surface; 1 of its Cl is bonded to 1 Ti of the surface.", "bonds_to_the_surface": {"adsorbate Mo (which had bonds to 2 Cl and 2 O) to surface O (which had bonds to 2 Sr and 2 Ti)": {"ang": [1.86], "bond_index_ICOBI": [0.97]}, "adsorbate O (which had bonds to 1 Mo) to surface Ti (which had bonds to 5 O)": {"ang": [2.0], "bond_index_ICOBI": [0.48]}, "adsorbate Cl (which had bonds to 1 Mo) to surface Ti (which had bonds to 5 O)": {"ang": [2.43], "bond_index_ICOBI": [0.47]}}, "height_of_its_lowest_O_over_the_outermost_O_and_Ti_ang": 2.06, "its_most_changed_bonds_free_and_adsorbed_ang": {"Mo–Cl": [[2.249, 2.579], [2.249, 2.288]], "Mo–O": [[1.675, 1.773], [1.675, 1.677]]}, "largest_move_in_the_slab_but_for_H_ang": {"O": 0.53}, "shortest_distance_to_its_periodic_images_ang": 7.9}, "parts_of_the_energy_eV": {"straining_the_slab": 1.8, "straining_the_adsorbate": 2.37, "joining_the_two_in_those_shapes": -6.88}, "rVV10's_term_within_the_whole_eV": -0.42, "bader_charges_e": {"net_on_the_adsorbate's_atoms": -0.26, "at_its_closest_bonds_before_and_after": {"adsorbate Mo (which had bonds to 2 Cl and 2 O)": [2.46, 2.61], "surface O (which had bonds to 2 Sr and 2 Ti)": [-1.25, -1.18], "adsorbate O (which had bonds to 1 Mo)": [-0.75, -0.97], "adsorbate Cl (which had bonds to 1 Mo)": [-0.48, -0.63]}}, "dipole_of_the_free_adsorbate_debye": 1.22, "shift_of_the_vacuum_level_on_adsorption_eV": 0.86, "vibrations": {"about": "Harmonic and unscaled. The slab is fixed but for atoms bonded to the adsorbate (unless 6.5 or more times as heavy as their partner), so some modes are partly the slab's. The zero-point change is with all of it fixed. The adsorbed list has only modes with over 12% of their kinetic energy on the adsorbate, so it may lack the Mo–O stretching against the surface, in which mostly the slab's lighter atom moves. Modes against the surface are rough, and those under 100 cm⁻¹ aren't listed.", "free_per_cm": [1036, 1007, 458, 440, 344, 240, 207, 177, 117], "adsorbed_per_cm": [1012, 835, 693, 504, 473, 412, 377, 371, 358, 338, 322, 302, 279, 241, 217, 205, 171, 147, 115], "change_of_zero_point_energy_on_adsorption_eV": 0.04}, "other_relaxed_structures": [{"binding": "Its Mo is bonded to 1 O of the surface; 1 of its O is bonded to 1 Ti of the surface; 1 of its Cl is bonded to 1 Ti of the surface.", "closest_bonds": ["adsorbate Mo (which had bonds to 2 Cl and 2 O) to surface O (which had bonds to 2 Sr and 2 Ti), 1.85 Å", "adsorbate O (which had bonds to 1 Mo) to surface Ti (which had bonds to 5 O), 2.00 Å"], "energy_from_the_same_zero_eV": -2.68}, {"binding": "Its Mo is bonded to 2 O of the surface; 1 of its O is bonded to 1 Ti of the surface; 2 of its Cl are each bonded to 1 Ti of the surface. Within the slab 2 Sr–O and 1 Ti–O bonds opened.", "closest_bonds": ["adsorbate Mo (which had bonds to 2 Cl and 2 O) to surface O (which had bonds to 2 Sr and 2 Ti), 1.86 Å", "adsorbate O (which had bonds to 1 Mo) to surface Ti (which had bonds to 5 O), 1.95 Å"], "energy_from_the_same_zero_eV": -2.61}], "structure": {"about": "In Å, from the slab's nearest atom, with z along the outward normal.", "cell_ang": [[11.005, 0.0, 0.0], [0.0, 11.005, 0.0], [0.0, 0.0, 29.0]], "adsorbate": ["Mo -0.01 0.49 1.80", "O 1.24 1.54 2.16", "O -1.42 1.53 1.50", "Cl -0.87 -0.45 3.70", "Cl 1.53 -1.57 1.93"], "nearest_atoms_of_the_slab": ["O 0.00 0.00 0.00", "Ti -1.72 1.44 -0.47", "Ti 1.33 -1.61 -0.49", "O -0.10 2.75 -0.64", "O -2.90 2.76 -0.69", "O -2.82 -0.01 -0.56", "O 2.67 -2.80 -0.70", "O 2.68 -0.02 -0.62", "O -0.08 -2.76 -0.61", "O 2.65 2.72 -0.59", "Ti 1.15 4.09 -0.62", "Ti 3.91 1.33 -0.62"]}}, "orbital_levels_from_the_vacuum_eV": {"about": "A thin slab's edges differ from a thick crystal's, and may be those of either face. An empty level within 1.2 eV of the vacuum is left out.", "r²SCAN+rVV10": {"clean_slab_over_the_whole_zone": {"highest_filled": -5.5, "lowest_empty": -3.78}, "free_adsorbate": {"highest_filled": -8.68, "lowest_empty": -4.51}, "clean_slab_on_the_mesh": {"highest_filled": -5.65, "lowest_empty": -3.76}, "with_the_adsorbate_on_the_mesh": {"highest_filled": -6.52, "lowest_empty": -4.81, "shares_of_those_on_the_adsorbate": [0.0, 0.8]}}, "HSE06": {"clean_slab_over_the_whole_zone": {"highest_filled": -6.16, "lowest_empty": -3.3}, "free_adsorbate": {"highest_filled": -9.54, "lowest_empty": -4.26}, "clean_slab_on_the_mesh": {"highest_filled": -6.31, "lowest_empty": -3.28}, "with_the_adsorbate_on_the_mesh": {"highest_filled": -7.2, "lowest_empty": -4.45, "shares_of_those_on_the_adsorbate": [0.0, 0.83]}}}, "runs_below": "They are those on the slab with its adsorbate, and any that ran out of memory. The references' had like inputs, and are left out with their warnings. The first steps were stopped after six on purpose, which the DFT code can call a failure.", "run_times": ["relaxations with a learned potential, and not DFT (109 atoms): 27 s on one shared H100.", "search for poses with the learned potential PET-MAD-S 1.6.0 and D3 (109 atoms): 1,278 s on 16 vCPUs (Intel Xeon).", "r²SCAN+rVV10 first steps from several poses in the DFT code, 3 runs (109 atoms): 301 to 1,387 s each on 8 vCPUs (AMD EPYC, Intel Xeon).", "r²SCAN+rVV10 relaxation, 6 runs (109 atoms): 150 to 724 s each on 8 vCPUs (AMD EPYC, Intel Xeon).", "r²SCAN+rVV10 forces at displaced structures, for vibrations, in the DFT code (109 atoms): 2,333 s on 8 vCPUs (AMD EPYC).", "r²SCAN+rVV10 single point, 4 runs (109 atoms): 273 to 552 s each on 16 vCPUs (AMD EPYC, Intel Xeon).", "rev-vdW-DF2 and RPBE single points, 2 runs (109 atoms): 154 to 178 s each on 8 vCPUs (Intel Xeon).", "HSE06 single point, 2 runs (109 atoms): 1,491 to 2,057 s each on 16 vCPUs (Intel Xeon).", "ωB97M-V single point, 2 runs (109 atoms): 3,165 to 9,929 s each on 16 vCPUs (AMD EPYC, Intel Xeon).", "run in the DFT code that needed more memory, 2 runs: 543 to 764 s each on 8 vCPUs (AMD EPYC)."]}